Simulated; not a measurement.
{"formula": "CsCu2IBrCl", "space_group": "P2_1/m", "property": "band gap under pressure", "method": {"name": "r²SCAN+rVV10, from cells of slightly less and more volume with the shape and atoms relaxed, at 0 K", "program": "dft", "known_error": "In our tests of r²SCAN on nine mostly stiff crystals without moments, the gap's dE/d ln V was on average 1.0 eV from the measured one and its dE/dP 7 meV per GPa, though a soft crystal's error per GPa can be many times that."}, "notes": ["The slopes leave out spin–orbit coupling, which can change them.", "The remaining notes are on the crystal's structure and ground state.", "r²SCAN+rVV10 puts Cu's and Ag's filled d levels too high, so such a compound's gap is typically 1 to 2 eV too narrow, and can close."], "values": {"gap_slope_with_pressure_meV_per_GPa": 64.2, "gap_slope_with_log_volume_eV": -1.15, "least_direct_gap_slope_with_log_volume_eV": -1.15, "hydrostatic_bulk_modulus_GPa": 18.0}, "structure": {"cell": {"a": 7.544, "b": 5.697, "c": 8.375, "beta": 108.65}, "sites": [["Cs", "2e", 0.1379, 0.25, 0.3421], ["Cu", "4f", 0.3889, 0.5177, 0.8511], ["I", "2e", 0.692, 0.25, 0.9081], ["Br", "2e", 0.6368, 0.25, 0.403], ["Cl", "2e", 0.1363, 0.25, 0.761]], "relaxed_in": "r²SCAN+rVV10", "starting_structure": "a calculated one from the Open Quantum Materials Database"}, "ground_state": {"method": "r²SCAN+rVV10", "program": "dft", "energy_above_hull_meV_per_atom": 0, "band_gap_eV": 2.38, "band_gap_with_spin_orbit_eV": 2.34, "magnetic_order": "none"}, "notes_on_the_results": {"notes": ["With 2% less and more volume (steps of 0.02 in ln V), and the shape and atoms relaxed, the pressure changes by +0.39 and −0.33 GPa, which is a bulk modulus of 18.0 GPa. Each 1% of volume changes a by 0.39%, b by 0.13% and c by 0.59%, and the angles too.", "The r²SCAN+rVV10 gap changes by +24 meV when squeezed and by −22 meV when stretched, so dE/d ln V is −1.15 eV and dE/dP is 64.2 meV per GPa.", "The gap stays direct, so the least direct gap has nearly the same slope."]}, "run_times": {"this_property": ["r²SCAN+rVV10 relaxation in a fixed cell, 9 runs (12 atoms, 120 k-points): from 7 s (2 steps) to 41 s (4 steps) on 16 vCPUs, summing to 2.5 min.", "r²SCAN+rVV10 single point with band energies, 3 runs (12 atoms, 36 k-points): from 8 s to 13 s (both of those: bands at 49 k-points) on 16 vCPUs (Intel Xeon), summing to 31 s.", "Together these used 49 vCPU-minutes."]}}